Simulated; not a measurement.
{"formula": "GeTe", "space_group": "Fm-3m", "property": "core-level binding energy in X-ray photoemission", "of": {"line": "Ge 3d5/2"}, "method": {"name": "HSE06 without the valence electrons' spin–orbit coupling, with a core electron taken out of one atom in a supercell of 32 atoms, and the valence electrons relaxed (ΔSCF)", "program": "dft", "known_error": "In our tests without moments, this calculation in HSE06 put 15 measured lines of elements past Ti too low by 0.4 to 2.8 eV, so only differences between one element's crystals should be set against measurements."}, "notes": ["The hole leaves the supercell charged. The DFT code adds 0.02 eV for its periodic images, with the electrons' permittivity of 99.4 that it gives in r²SCAN.", "Counted from the valence band's top, an energy tells as much of that top as of the atom's charge, and a spectrum that is counted from the Fermi level would lie higher.", "If the valence band's top is mainly of the p states of Te, spin–orbit coupling would raise it, and the energy with it, by tenths of an eV.", "The energies are the calculation's own, with no measured line to set their scale. In the supercell, the DFT code's search for a lower state of the electrons was off. Satellites, vibrations and surfaces are left out.", "The remaining notes are on the crystal's structure and ground state.", "A real form can lie above another if it is made at high pressure or temperature. DFT can also misrank two forms, as r²SCAN puts rutile above anatase, and hcp Co above bcc.", "With spin–orbit coupling a gap in r²SCAN+rVV10 is usually too narrow, so it needn't be nearer the real one than the gap without."], "caution": "The crystal's structure or ground state is in some doubt; see the notes after the results.", "values": {"binding_energy_from_the_valence_band_top_eV": 29.45, "counted_from": "the valence band's top"}, "structure": {"cell": {"a": 5.945}, "sites": [["Ge", "4a", 0, 0, 0], ["Te", "4b", 0.5, 0.5, 0.5]], "relaxed_in": "r²SCAN+rVV10", "starting_structure": "a calculated one from the Materials Project"}, "ground_state": {"method": "r²SCAN+rVV10", "program": "dft", "energy_above_hull_meV_per_atom": 49, "magnetic_order": "none"}, "notes_on_the_results": {"notes": ["The same calculation in plain r²SCAN gives 30.13 eV. Part of that difference is the core's own, and alike in all of the element's crystals.", "The remaining notes are on the crystal's structure and ground state.", "The crystal lies 49 meV per atom above another structure of this formula, one from Alexandria in space group R-3m, whose strongest bonds, judged by their lengths, form layers.", "In r²SCAN+rVV10, a gap as narrow as this crystal's is often half the real one, or less."]}, "run_times": {"this_property": ["HSE06 single point (2 atoms, 128 k-points): 3 s on 16 vCPUs (AMD EPYC).", "r²SCAN DFPT permittivity and Born charges with their ground state (2 atoms, 9×9×9 k-mesh, 14×14×14 k-mesh for the density and further k-points of its own for the field's response): 66 s on 4 vCPUs (AMD EPYC).", "pydefect, image-charge correction: 1 s on 4 vCPUs (AMD EPYC).", "HSE06 ΔSCF core-level binding energy from a ground state and a spin-polarised core-hole run (32 atoms, 2×2×2 k-mesh): 7.7 min on 16 vCPUs (AMD EPYC).", "r²SCAN+rVV10 single point (2 atoms, 128 k-points): 3 s on 4 vCPUs (AMD EPYC).", "r²SCAN single point (2 atoms, 128 k-points): 2 s on 4 vCPUs (AMD EPYC).", "r²SCAN ΔSCF core-level binding energy from a ground state and a spin-polarised core-hole run (32 atoms, 2×2×2 k-mesh): 14 s on 16 vCPUs (AMD EPYC).", "Together these used 2.2 vCPU-hours."]}}